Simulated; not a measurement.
{"formula": "CdHfSiO5", "space_group": "C2/c", "property": "orbital make-up of the electronic states", "method": {"name": "r²SCAN, with Löwdin's projections of the states", "program": "our DFT code", "known_error": "In our tests on 61 crystals, our DFT code and VASP agreed within 0.05 eV on a centre and 1 point on a share nine times in ten, but another choice of orbitals often changes a share by 10 to 60% of itself, and typically moves a centre by 0.1 eV, or by 0.3 for an early metal's d and 0.7 for a metal's p."}, "notes": ["Our DFT code projects the states on free atoms' orbitals, made orthogonal by Löwdin's method, and our own script averages over energy, so counts and shares are approximate.", "A shell's centre is the mean energy of the middle 80% of its filled states, over all its element's atoms, and its marks are the means around their 10% and 90% points. Its count includes its share of the bonds, so a formally empty shell has one too.", "What a shell has below the lowest energy that is counted, as in the 2s bands of N, O and F, is left out, so its count can be short.", "In our tests against measurement (in arXiv:1505.05245 and arXiv:2007.11150), r²SCAN put the d states of Zn and Cd 1.6 to 3.2 eV too high.", "Energies are from the valence-band top, and states are counted down to −12 eV, or −17 for Cd 4d. A shell may have gaps between its marks, so its centre is a mean and needn't be a level. Weight in a distant band can pull a mark far out, and the centre too.", "The shares of the highest filled and the lowest empty state are means over any states that are degenerate with them. Those within 0.3 eV can differ, since a flatter band nearby can outweigh that state.", "These states are calculated without spin–orbit coupling, which would split Hf 5d.", "The remaining notes are on the crystal's structure and ground state.", "The gap in r²SCAN is typically 20 to 30% too narrow, by our tests."], "caution": "Some of these results are doubtful; see the notes after them.", "values": {"filled_shells": {"Cd 4d": {"electrons_per_atom": 9.9, "centre_eV": -6.35, "lower_mark_eV": -6.6, "upper_mark_eV": -5.0}, "Hf 5d": {"electrons_per_atom": 1.7, "centre_eV": -3.16, "lower_mark_eV": -5.5, "upper_mark_eV": -1.0}, "Si 3p": {"electrons_per_atom": 0.9, "centre_eV": -3.86, "lower_mark_eV": -5.3, "upper_mark_eV": -1.8}, "O 2p": {"electrons_per_atom": 5.1, "centre_eV": -2.21, "lower_mark_eV": -5.1, "upper_mark_eV": -0.4}}, "shares_within_0.3_eV_of_the_valence_band_top_percent": {"O 2p": 94, "Cd 4d": 2, "Hf 5d": 1, "the rest": 2}, "shares_within_0.3_eV_of_the_conduction_band_bottom_percent": {"O 2p": 7, "Hf 5d": 7, "Cd 4d": 1, "the rest": 85}, "shares_of_the_highest_filled_state_percent": {"O 2p": 94, "Cd 4d": 4, "Hf 5d": 1, "the rest": 1}, "shares_of_the_lowest_empty_state_percent": {"Hf 5d": 6, "O 2p": 4, "Cd 4d": 1, "the rest": 88}}, "structure": {"cell": {"a": 6.831, "b": 8.718, "c": 7.479, "beta": 114.37}, "sites": [["Cd", "4e", 0, 0.3341, 0.25], ["Hf", "4a", 0, 0, 0], ["Si", "4e", 0, 0.6761, 0.25], ["O", "4e", 0, 0.0901, 0.25], ["O", "8f", 0.1021, 0.2154, 0.6322], ["O", "8f", 0.1756, 0.4417, 0.9039]], "relaxed_in": "r²SCAN", "starting_structure": "a calculated one from the Alexandria database"}, "ground_state": {"method": "r²SCAN", "program": "our DFT code", "energy_above_hull_meV_per_atom": 37, "magnetic_order": "none"}, "notes_on_the_results": {"notes": ["The rest of the states lies in shells that aren't named, such as most elements' outer s, or in no orbital, as between the atoms. At the conduction-band bottom it is so large that the named shells are a poor description. Most metals' empty p shells aren't projected on, so their neighbours' counts and shares take in part of that weight."]}, "run_times": {"this_property": ["Our DFT code, r²SCAN single point with density of states (16 atoms, 100 k-points, 968-point k-mesh for the density of states): 56 s on 16 vCPUs (Intel Xeon)."]}}